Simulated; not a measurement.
{"formula": "Gd4N2S3", "space_group": "C2/m", "property": "altermagnetism and spin splitting", "method": {"name": "r²SCAN", "program": "dft", "known_error": "Its classing of a given order agreed with a second analysis for all 137 antiferromagnets in our tests, so it is as sure as the calculated order and structure."}, "notes": ["These values belong to the calculated collinear order, which may well not be the real one, and another order would have others.", "The remaining notes are on the crystal's structure and ground state.", "The gap in r²SCAN is typically 20 to 30% too narrow, by our tests.", "r²SCAN can choose the wrong magnetic order, or give one to a crystal that really has none."], "caution": "The crystal's structure or ground state is in some doubt; see the notes after the results.", "values": {"is_altermagnet": false, "largest_spin_moment_within_a_sphere_μB": 6.84}, "structure": {"cell": {"a": 13.08, "b": 3.879, "c": 10.012, "beta": 129}, "sites": [["Gd", "4i", 0.2437, 0, 0.353], ["Gd", "4i", 0.437, 0, 0.1445], ["N", "4i", 0.3547, 0, 0.6396], ["S", "2a", 0, 0, 0], ["S", "4i", 0.1698, 0, 0.7803]], "relaxed_in": "r²SCAN", "starting_structure": "a calculated one, made by putting other elements into a structure from the Materials Project or the Crystallography Open Database and relaxing it with the learned potential PET-OMat"}, "ground_state": {"method": "r²SCAN", "program": "dft", "energy_above_hull_meV_per_atom": 0, "magnetic_order": "antiferromagnetic"}, "notes_on_the_results": {"notes": ["In the calculated order, spins are opposed in all of the Gd1–Gd1 pairs at 3.44 Å and in all of the Gd1–Gd2 pairs at 3.70 Å. An element's sites are numbered as they come in the structure. The real crystal's pattern can be another.", "It isn't an altermagnet, since an inversion takes one spin's atoms to the other's, which makes the two spins' bands the same at every k-point. None of the orders that were searched is one.", "The remaining notes are on the crystal's structure and ground state.", "Learned potentials relaxed some other structures of this formula and put them higher, and DFT didn't calculate them, so one may still be lower."]}}